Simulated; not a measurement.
{"conductor": "Mo (bcc)", "boundary": "Σ17 (530)[001] symmetric tilt boundary", "disorientation_deg": 28.1, "guest": "C", "series": ["The resistance that guests add to the Σ17 (530)[001] symmetric tilt boundary of Mo (bcc)", "The resistance that C adds to conductors' grain boundaries"], "method": "Landauer transmission at zero bias between two semi-infinite perfect crystals, from plane-wave PAW DFT in our DFT code, in r²SCAN, PBEsol and LAK (the meta-GGA of Lebeda, Aschebrock and Kümmel), all on one structure. The junction's potential comes from a slab of 93 atoms, with about 15 Å or more of each crystal, k-points that span 38 Å or more, a Gaussian smearing of 0.1 eV and no search for lower electronic states. Each crystal's potential comes from a bulk run of its own. The plane waves fade out smoothly around 450 eV in r²SCAN, 390 eV in PBEsol and 570 eV in LAK. The conductance per area, G, is averaged over the electrons' energies at 300 K, with the atoms at rest, and is summed over 1,125 inequivalent k-points in r²SCAN, which the program refined. With G₁ and G₂ the perfect crystals' ballistic conductances, the specific resistance is 1/G − (1/G₁ + 1/G₂)/2, a formula that takes the arriving electrons' directions to be randomised. 1 fΩ m² is 10⁻¹⁵ Ω m². Those sizes and methods are of the cell with 3.46 guests per nm². The clean boundary has the same cutoffs, in its own repeat.", "structure_found_by": "The clean boundary is flat, ordered and at 0 K. 2,924 trials on interatomic potentials, ranked by the learned potential PET-MAD, proposed its forms. r²SCAN relaxed the best in a periodic bicrystal, whose boundaries are about 13 Å apart, and this is the lowest that ended soundly, or the simplest that ties with it. It was then set between two perfect crystals at r²SCAN's lattice, which were held at the offset of that bicrystal's grains, and r²SCAN relaxed the 20 Å between them again, in a slab with about 7 Å or more of each. At 1.15 guests per nm², a learned potential proposed the guest's sites, r²SCAN relaxed 18 of them, and the lowest sound one was taken. Each denser cell starts from that site in a smaller repeat, with no new search, so it needn't be the lowest form at its coverage, and whether it would form wasn't calculated. Every cell was relaxed as a bicrystal with guests at one of its two boundaries, whose grains could part and slide, and then between perfect crystals as the clean one was. The guests are an ordered array, and not a random one. The dilute guest had no moment over 0.1 μB, so no cell has spin.", "tests": "On 15 ordered grain boundaries in 11 conductors, 25 Å of each crystal in the slab changed the resistance by at most 0.5%. Relaxing a region about 10 Å thicker around each of those boundaries changed its resistance by at most 2%. As a second code, SIESTA with TBtrans repeated 200 of our smaller ordered boundaries in PBEsol, on the same structures and by the same formula. Of those, 95 had a guest, and 183 were drawn at random. It gave no result on 2 more. Our DFT code's whole resistance differed from SIESTA's by a median 1.3%, and by at most 20%. In seven null tests, in which the guest was the host's own atom in a shaken supercell, the resistance came within 1.5% of the clean boundary's, and our margin for a real change is twice that. Without the refined run, what the guests add in the main method moved by a median 0.2% of the clean boundary's resistance, and by at most 3%, in 51 cells of 19 cases. A null test at copper's coherent twin was then 3.6% off, so without that run the margin is 7% at a boundary that reflects under a tenth.", "lab_check": "We found no usable measurement of what a known amount of an impurity adds to a boundary's resistance. On elemental metals' clean boundaries this method missed its lab check, as in earlier studies, since real polycrystals resisted up to several times as much.", "the_dilute_site": {"about": "In r²SCAN, PBEsol and RPBE, on r²SCAN's structures, scaled to each method's lattice, at a fixed length and at 0 K. A negative energy favours the boundary over the guest's lowest site in the bulk. In 20 tests, twice the area moved such an energy by about 0.04 eV on average (3 to 6% of the mean size), and by 0.2 eV at most. The lab check above isn't of these energies.", "sort": "an added atom", "distance_from_the_boundary's_plane_A": 0.52, "segregation_energy_eV": {"r²SCAN": -2.28, "PBEsol": -2.22, "RPBE": -2.02}}, "by_coverage": [{"guests_per_nm2": 1.15, "guests'_spacing_along_their_rows_and_between_those_A": [9.5, 9.2], "doubts": ["Some of these results are doubtful; see the notes after them."], "results": {"r²SCAN": {"specific_resistance_fOhm_m2": 0.802, "conductance_per_fOhm_m2": 0.6107, "perfect_crystal's_ballistic_conductance_per_fOhm_m2": 1.2, "percent_of_channels_reflected": 49.0, "program's_estimate_of_the_k_sum's_error_in_the_conductance_percent": 0.8}, "PBEsol": {"specific_resistance_fOhm_m2": 0.756, "conductance_per_fOhm_m2": 0.6389, "perfect_crystal's_ballistic_conductance_per_fOhm_m2": 1.24, "percent_of_channels_reflected": 48.3, "program's_estimate_of_the_k_sum's_error_in_the_conductance_percent": 0.8}, "LAK": {"specific_resistance_fOhm_m2": 0.858, "conductance_per_fOhm_m2": 0.5802, "perfect_crystal's_ballistic_conductance_per_fOhm_m2": 1.16, "percent_of_channels_reflected": 49.8, "program's_estimate_of_the_k_sum's_error_in_the_conductance_percent": 0.8}}, "clean_boundary's_specific_resistance_fOhm_m2": {"r²SCAN": 0.861, "PBEsol": 0.811, "LAK": 0.937}, "added_resistance_fOhm_m2": {"r²SCAN": -0.059, "PBEsol": -0.055, "LAK": -0.078}, "added_as_percent_of_the_clean": {"r²SCAN": -7, "PBEsol": -7, "LAK": -8}, "agreement": "All 3 methods with a value have it lower the resistance, by 7% to 8%.", "in_r²SCAN": {"guest's_neighbours_within_1.25_times_its_shortest_bonds_A": {"Mo": [2.15, 2.15, 2.18, 2.18, 2.37, 2.37, 2.64, 2.64]}, "widening_over_the_clean_boundary_A": 0.03, "grains'_slide_from_the_start_A": 0.2, "largest_change_in_a_distance_under_3.5_A_from_the_start_A": 0.12, "guest's_Bader_charge_e": -1.48}, "notes_on_the_results": {"doubts": ["In r²SCAN and PBEsol and LAK this cell or the clean one lacks the second, refined self-consistent run, so their difference is less sure."]}}, {"guests_per_nm2": 3.46, "guests'_spacing_along_their_rows_and_between_those_A": [3.2, 9.2], "doubts": ["Some of these results are doubtful; see the notes after them."], "results": {"r²SCAN": {"specific_resistance_fOhm_m2": 0.831, "conductance_per_fOhm_m2": 0.6009, "perfect_crystal's_ballistic_conductance_per_fOhm_m2": 1.2, "percent_of_channels_reflected": 49.9, "program's_estimate_of_the_k_sum's_error_in_the_conductance_percent": 0.8}, "PBEsol": {"specific_resistance_fOhm_m2": 0.796, "conductance_per_fOhm_m2": 0.6231, "perfect_crystal's_ballistic_conductance_per_fOhm_m2": 1.24, "percent_of_channels_reflected": 49.6, "program's_estimate_of_the_k_sum's_error_in_the_conductance_percent": 0.9}, "LAK": {"specific_resistance_fOhm_m2": 0.874, "conductance_per_fOhm_m2": 0.5752, "perfect_crystal's_ballistic_conductance_per_fOhm_m2": 1.16, "percent_of_channels_reflected": 50.3, "program's_estimate_of_the_k_sum's_error_in_the_conductance_percent": 0.8}}, "clean_boundary's_specific_resistance_fOhm_m2": {"r²SCAN": 0.861, "PBEsol": 0.811, "LAK": 0.937}, "added_resistance_fOhm_m2": {"r²SCAN": -0.03, "PBEsol": -0.015, "LAK": -0.063}, "added_as_percent_of_the_clean": {"r²SCAN": -3, "PBEsol": -2, "LAK": -7}, "agreement": "The change is within our margin of 3% in some of the methods.", "in_r²SCAN": {"guest's_neighbours_within_1.25_times_its_shortest_bonds_A": {"Mo": [2.18, 2.18, 2.21, 2.21, 2.39, 2.39, 2.57, 2.58]}, "widening_over_the_clean_boundary_A": 0.08, "grains'_slide_from_the_start_A": 0.43, "largest_change_in_a_distance_under_3.5_A_from_the_start_A": 0.39, "guest's_Bader_charge_e": -1.45}, "notes_on_the_results": {"doubts": ["From its start at the searched site the grains slid by 0.4 Å, and neighbours' distances changed by up to 0.4 Å. So the boundary has changed its form, and the added resistance includes that.", "In r²SCAN and PBEsol and LAK this cell or the clean one lacks the second, refined self-consistent run, so their difference is less sure."]}}], "the_boundary": {"about": "In r²SCAN, for the clean boundary in the periodic bicrystal. A bond joins atoms within 3.8 Å. An atom is disturbed if its neighbours lie, as a root mean square, over a tenth of the shortest bond from their places in either grain.", "lattice_constants_A": [3.151, 3.151, 3.151], "energy_J_m2": 2.053, "excess_volume_A3_per_A2": 0.22, "repeat's_area_A2": 28.9, "the_boundary's_plane_is": "a glide plane", "disturbed_atoms_per_nm2": 34.6, "net_bonds_missing_per_nm2": 6.9, "shortest_distances_A": {"bicrystal": {"Mo–Mo": 2.45}, "bulk": {"Mo–Mo": 2.73}}}, "structure_at_3.46_guests_per_nm2": {"guest's_place_among_the_atoms_between_counted_from_0": 16, "repeat_in_the_plane_A": [[3.1508, 0.0, 0.0], [-1.5754, 9.186, 0.0]], "lower_crystal": {"fills_the_heights_below_A": 3.354, "vectors_A": [[3.1508, 0.0, 0.0], [1.5754, 9.186, 0.0], [1.5754, 2.1614, 0.5404]], "atoms_A": [["Mo", 0.402, 1.237, 6.326]]}, "atoms_between_A": [["Mo", -1.17, 8.801, 3.625], ["Mo", 1.979, 1.776, 4.165], ["Mo", 0.403, 3.938, 4.709], ["Mo", 1.977, 6.102, 5.248], ["Mo", 0.405, 8.259, 5.79], ["Mo", 0.404, 1.232, 6.324], ["Mo", 1.975, 3.394, 6.869], ["Mo", 0.397, 5.56, 7.407], ["Mo", -1.166, 7.717, 7.955], ["Mo", 1.997, 0.693, 8.488], ["Mo", 0.399, 2.832, 9.015], ["Mo", 1.931, 5.04, 9.538], ["Mo", 0.438, 7.154, 10.165], ["Mo", 0.477, 0.12, 10.594], ["Mo", 1.91, 2.31, 11.259], ["Mo", 0.188, 4.514, 11.571], ["C", 0.634, 1.267, 12.688], ["Mo", 0.634, 8.907, 12.688], ["Mo", -0.941, 6.678, 12.693], ["Mo", 1.078, 4.513, 13.804], ["Mo", 2.507, 2.309, 14.115], ["Mo", 0.79, 0.121, 14.782], ["Mo", 0.829, 7.155, 15.21], ["Mo", -0.664, 5.039, 15.835], ["Mo", 0.867, 2.833, 16.361], ["Mo", 2.42, 0.695, 16.887], ["Mo", -0.718, 7.717, 17.422], ["Mo", 0.869, 5.562, 17.967], ["Mo", 2.442, 3.398, 18.507], ["Mo", 0.864, 1.234, 19.053], ["Mo", 0.862, 8.263, 19.581], ["Mo", -0.709, 6.104, 20.128], ["Mo", 0.864, 3.938, 20.668], ["Mo", 2.439, 1.78, 21.21], ["Mo", -0.714, 8.804, 21.749], ["Mo", 0.864, 6.643, 22.286], ["Mo", -0.707, 4.484, 22.832]], "upper_crystal": {"fills_the_heights_above_A": 23.102, "vectors_A": [[-3.1508, 0.0, 0.0], [-1.5754, -9.186, 0.0], [-1.5754, -2.1614, 0.5404]], "atoms_A": [["Mo", -0.711, 6.105, 20.13]]}}, "run_times": ["r²SCAN relaxation between two leads, in our DFT code (62 atoms): 21 s on one H200.", "r²SCAN relaxation of a bicrystal and its third vector, in our DFT code, 2 runs (144 to 145 atoms): 219 to 300 s each on 32 vCPUs (Intel Xeon).", "r²SCAN relaxation between two leads, in our DFT code, 2 runs (63 to 187 atoms): 70 to 1,114 s each on 32 vCPUs (AMD EPYC, Intel Xeon).", "r²SCAN transmission in our DFT code, 3 runs (92 to 277 atoms): 106 to 519 s each on one H100.", "PBEsol transmission in our DFT code, 3 runs (92 to 277 atoms): 97 to 357 s each on one H100.", "LAK transmission in our DFT code, 2 runs (93 to 277 atoms): 158 to 516 s each on one H100.", "LAK transmission in our DFT code (92 atoms): 1,602 s on 32 vCPUs (AMD EPYC).", "r²SCAN relaxation of a bicrystal and its third vector, in our DFT code, 2 runs (48 to 49 atoms): 49 to 232 s each on 16 vCPUs (Intel Xeon 6975P-C)."]}